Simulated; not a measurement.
{"formula": "PdTi4S8", "space_group": "R-3m", "property": "relaxed structure and formation energy", "method": {"name": "r²SCAN", "program": "dft", "known_error": "On compounds other than oxides and halides in our tests, it missed measured formation enthalpies by 0.06 eV per atom and volumes by 1.6% on average. Its competing phases and elements may have used any of our builds. Put on one zero, their energies agreed within 0.13 meV per atom in nine of ten, but about one magnetic run in fifty ended in another state."}, "notes": ["A learned potential took the relaxation's first steps, and DFT finished it. No distortion of lower symmetry was looked for, except any that an order of spins or orbitals brings, so the crystal may be unstable against one.", "The hull is built from a list of measured and predicted phases of these elements, in the same method. Most of those were relaxed by a learned potential and then loosely by DFT, which in a few left the potential's cell as it was.", "In our tests the cohesive energies of 22 transition metals missed by 0.4 eV per atom on average, and a compound carries its elements' errors in proportion.", "The states at the Fermi level are averaged over about 0.1 eV.", "A label such as Ti1 counts that element's sites, in the structure's order."], "values": {"formation_energy_eV_per_atom": -1.332, "energy_above_hull_meV_per_atom": 79, "cohesive_energy_eV_per_atom": 4.91, "band_gap_eV": 0.0, "states_at_fermi_level_per_eV_per_atom": 0.39, "unenhanced_sommerfeld_coefficient_mJ_per_K2_per_mol_of_atoms": 0.92, "density_g_per_cm3": 3.67, "volume_Å3_per_atom": 19.32, "magnetic_order": "none", "dimensions_of_bonding": 3, "is_polar": false, "nearest_neighbours_Å": {"Ti–S": 2.43, "Pd–S": 2.57}, "neighbours": {"Pd": "6 S at 2.57 Å [PdS₆ octahedron, angles 83 to 97°]", "Ti1": "6 S at 2.45 Å [TiS₆ octahedron]", "Ti2": "6 S at 2.43 Å [TiS₆ octahedron]", "S1": "3 Ti at 2.43 Å", "S2": "3 Ti (2 at 2.43 and 1 at 2.45 Å) and 1 Pd at 2.57 Å"}, "shortest_distances_of_other_pairs_Å": {"Ti–Ti": 3.44, "Pd–Ti": 3.66}, "lowest_mixture_of_other_formulas": [{"formula": "PdTi5S10", "space_group": "P-1", "share_of_atoms": 0.615, "formation_energy_eV_per_atom": -1.426, "structure_is_by_analogy": true}, {"formula": "PdTi3S6", "space_group": "R-3", "share_of_atoms": 0.385, "formation_energy_eV_per_atom": -1.379, "structure_is_by_analogy": true}], "energy_above_that_mixture_meV_per_atom": 76}, "structure": {"cell": {"a": 6.872, "c": 18.423}, "sites": [["Pd", "3a", 0, 0, 0], ["Ti", "3b", 0, 0, 0.5], ["Ti", "9d", 0.5, 0, 0.5], ["S", "6c", 0, 0, 0.243], ["S", "18h", 0.1655, 0.8345, 0.0899]], "relaxed_in": "r²SCAN", "before_relaxation": {"source": "a calculated one from the Alexandria database", "space_group": "R-3m", "cell": {"a": 6.841, "c": 18.762}, "sites": [["Pd", "3a", 0, 0, 0], ["Ti", "3b", 0, 0, 0.5], ["Ti", "9d", 0.5, 0, 0.5], ["S", "6c", 0, 0, 0.2426], ["S", "18h", 0.1653, 0.8347, 0.0901]]}}, "notes_on_the_results": {"notes": ["Through its 6 S, Pd shares edges with 6 Ti, and corners with 6 Ti. Through its 6 S, Ti1 shares edges with 6 Ti, and corners with 6 Pd. Through its 6 S, Ti2 shares edges with 2 Pd and 6 Ti.", "The formation energy is relative to fcc Pd (ferromagnetic in r²SCAN, unlike the real metal; the moments lower that metal by about 10 meV per Pd atom), ω-Ti (lower in r²SCAN than its usual form) and orthorhombic S₈.", "The crystal lies 79 meV per atom above another structure of this formula, one built by analogy with a form of NiTi₄S₈, in space group C2/m. That structure has a formation energy of −1.411 eV per atom and 18.5 Å³ per atom, and is listed with 13 atoms in its primitive cell. On its own mesh of k-points, that structure's gap is zero in r²SCAN.", "No lower state came from starting with parallel or opposed spins."]}, "run_times": {"relaxation_and_ground_state": ["The learned potential PET-MAD, first guess at the structure, which DFT may not use (13 atoms): 11 s on 4 vCPUs (Intel Xeon).", "r²SCAN single point, 7 runs (13 atoms): from 10 s (128 k-points, light settings) to 27 s (7×7×7 k-mesh) on 4 vCPUs (Intel Xeon), summing to 2.3 min.", "r²SCAN single point, 3 runs (26 atoms, 64 k-points, spin-polarised, light settings): 16 to 51 s each on 16 vCPUs (Intel Xeon), summing to 87 s.", "r²SCAN relaxation (13 atoms, 196 k-points, 6 steps): 8 s on 16 vCPUs (Intel Xeon).", "r²SCAN single point with band energies (13 atoms, 6×6×6 k-mesh, bands at 111 k-points): 15 s on 16 vCPUs (Intel Xeon).", "Together these used 39 vCPU-minutes."]}}